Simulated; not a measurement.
{"formula": "Cu2CdGeSe2S2", "space_group": "Fmm2", "property": "phonon spectrum", "method": {"name": "harmonic phonons by finite displacements in r²SCAN", "program": "The DFT code for the forces and phonopy 4.13 for the dynamical matrices, with our own scripts for the force constants, their interpolation and the sums", "known_error": "In our tests of r²SCAN on insulators without moments, the highest optical frequency at Γ, without any longitudinal shift, was typically 1.3% from the measured one (91 crystals) and the entropy at 298 K 1.2% (62), with nine in ten within about 6 and 4%, but one soft polar mode was 30% too low. Those tests had phonopy's usual interpolation, and not this one, which hasn't been tested against measurement. It's least sure for the softest sound waves, which it can make too stiff or too soft, and so for the displacements, above all in layers, chains or molecules."}, "notes": ["The force constants are from frozen waves at 5 distinct wavevectors, on a superlattice that is at least 11 Å across.", "The LO–TO splitting is from Born charges and ε∞ found by perturbation theory with r²SCAN.", "The optical frequencies at Γ are without the shift of the longitudinal modes.", "The sums over the modes are given whether or not the crystal survives to each temperature, and leave out anharmonicity and thermal expansion.", "An instability between the calculated wavevectors could be missed, as could a weak one to a uniform strain.", "The Debye temperature is that of a Debye spectrum with the same mean frequency, and can lie far from the usual one, which rests on the sound waves.", "Wavevectors q are in the reciprocal axes of the conventional cell.", "The remaining notes are on the crystal's structure and ground state.", "r²SCAN puts Cu's and Ag's filled d levels too high, so such a compound's gap is typically 0.6 to 1.1 eV too narrow, and can close."], "structure": {"cell": {"a": 7.944, "b": 7.976, "c": 10.792}, "sites": [["Cu", "8b", 0.25, 0.25, 0], ["Cd", "4a", 0, 0, 0.228], ["Ge", "4a", 0, 0, 0.7329], ["Se", "8c", 0, 0.2324, 0.8714], ["S", "8d", 0.2248, 0, 0.6024]], "relaxed_in": "r²SCAN", "starting_structure": "a calculated one from the Open Quantum Materials Database"}, "values": {"has_imaginary_modes": false, "highest_frequency_cm-1": 357, "optical_frequencies_at_gamma_cm-1": [52, 53, 71, 75, 97, 102, 142, 143, 157, 180, 182, 185, 194, 238, 251, 257, 265, 272, 291, 338, 340], "highest_longitudinal_frequency_at_gamma_cm-1": 356, "frequencies_at_zone_boundary_cm-1": {"q = (0, 1, 0)": [43, 44, 50, 55, 61, 64, 84, 87, 132, 133, 150, 153, 176, 181, 191, 196, 230, 245, 257, 259, 282, 299, 336, 348], "q = (1, 0, 0)": [46, 49, 50, 52, 60, 64, 78, 86, 134, 138, 143, 148, 174, 180, 188, 190, 238, 247, 266, 268, 276, 298, 336, 353], "q = (0, 0, 1)": [46, 47, 57, 61, 62, 62, 82, 96, 112, 121, 150, 159, 183, 184, 185, 194, 224, 246, 250, 284, 284, 290, 342, 351], "q = (1/2, 1/2, 1/2)": [47, 51, 64, 66, 70, 83, 89, 94, 118, 127, 141, 151, 173, 181, 187, 199, 227, 239, 261, 278, 279, 295, 336, 350]}, "dispersion_cm-1": {"(ζ, 0, 0)": {"ζ = 0": [0, 0, 0, 52, 53, 71, 75, 97, 104, 142, 143, 159, 182, 183, 185, 194, 238, 257, 264, 265, 272, 291, 340, 356], "ζ = 1/4*": [20, 28, 46, 52, 57, 70, 78, 94, 102, 142, 143, 156, 180, 182, 185, 195, 238, 253, 259, 266, 280, 292, 338, 357], "ζ = 1/2*": [36, 50, 52, 58, 67, 80, 84, 84, 102, 139, 145, 150, 178, 182, 184, 196, 237, 244, 262, 267, 284, 295, 336, 356], "ζ = 3/4*": [46, 53, 54, 56, 60, 72, 76, 87, 121, 138, 147, 148, 175, 181, 185, 193, 238, 244, 265, 268, 280, 297, 336, 354], "ζ = 1": [46, 49, 50, 52, 60, 64, 78, 86, 134, 138, 143, 148, 174, 180, 188, 190, 238, 247, 266, 268, 276, 298, 336, 353]}, "(0, ζ, 0)": {"ζ = 0": [0, 0, 0, 53, 54, 71, 75, 97, 102, 142, 145, 157, 180, 182, 192, 194, 238, 251, 264, 272, 274, 291, 338, 340], "ζ = 1/4*": [20, 28, 45, 53, 59, 70, 78, 97, 100, 142, 144, 156, 179, 183, 184, 200, 235, 250, 262, 276, 278, 287, 338, 341], "ζ = 1/2*": [35, 48, 54, 56, 69, 81, 90, 91, 96, 138, 147, 155, 177, 178, 187, 202, 231, 247, 259, 276, 281, 286, 337, 343], "ζ = 3/4*": [43, 50, 54, 54, 66, 71, 79, 92, 118, 137, 150, 153, 177, 178, 190, 199, 230, 245, 258, 265, 282, 295, 336, 346], "ζ = 1": [43, 44, 50, 55, 61, 64, 84, 87, 132, 133, 150, 153, 176, 181, 191, 196, 230, 245, 257, 259, 282, 299, 336, 348]}, "(0, 0, ζ)": {"ζ = 0": [0, 0, 0, 52, 53, 71, 75, 97, 102, 143, 145, 157, 180, 182, 185, 196, 239, 251, 257, 265, 280, 291, 338, 350], "ζ = 1/4*": [18, 19, 31, 53, 53, 69, 75, 96, 102, 144, 144, 157, 180, 182, 185, 196, 236, 250, 255, 269, 281, 291, 338, 350], "ζ = 1/2*": [33, 35, 54, 55, 57, 66, 78, 91, 99, 140, 147, 159, 182, 183, 184, 195, 231, 249, 252, 276, 282, 290, 340, 350], "ζ = 3/4*": [43, 45, 56, 58, 62, 62, 86, 96, 97, 132, 149, 159, 183, 184, 184, 194, 226, 247, 251, 282, 284, 290, 341, 351], "ζ = 1": [46, 47, 57, 61, 62, 62, 82, 96, 112, 121, 150, 159, 183, 184, 185, 194, 224, 246, 250, 284, 284, 290, 342, 351]}}, "density_of_states": {"bin_width_cm-1": 20, "percent_of_modes": [0, 1, 13, 11, 9, 2, 6, 8, 5, 11, 0, 5, 6, 6, 8, 0, 4, 5]}, "mean_frequency_cm-1": 170, "mean_frequency_by_element_cm-1": {"Cu": 114, "Cd": 96, "Ge": 196, "Se": 159, "S": 261}, "debye_temperature_of_the_mean_frequency_K": 326, "widest_gap_cm-1": 37, "branch_groups": [{"branches": 12, "range_cm-1": [0, 159], "kinetic_energy_percent": {"Cu": 42, "Cd": 20, "Se": 19, "Ge": 12}}, {"branches": 4, "range_cm-1": [173, 202], "kinetic_energy_percent": {"Se": 69, "Cu": 17, "Cd": 10}}, {"branches": 6, "range_cm-1": [223, 299], "kinetic_energy_percent": {"S": 61, "Se": 16, "Ge": 15}}, {"branches": 2, "range_cm-1": [336, 357], "kinetic_energy_percent": {"S": 72, "Ge": 26}}], "zero_point_energy_meV_per_atom": 31.6, "vibrational_free_energy_meV_per_atom": {"50 K": 31, "100 K": 26, "200 K": 5, "298 K": -27, "600 K": -167, "1000 K": -412}, "vibrational_entropy_J_per_K_mol_atoms": {"50 K": 5.1, "100 K": 13.4, "200 K": 26.5, "298 K": 35.4, "600 K": 52.2, "1000 K": 64.8}, "isochoric_heat_capacity_J_per_K_mol_atoms": {"50 K": 8.3, "100 K": 15.6, "200 K": 21.5, "298 K": 23.3, "600 K": 24.5, "1000 K": 24.8}, "isochoric_specific_heat_at_298_K_J_per_g_K": 0.348, "mean_on_site_force_constant_N_per_m": {"Cu": 60, "Cd": 86, "Ge": 206, "Se": 138, "S": 141}, "rms_displacement_along_one_axis_at_298_K_Å": {"Cu": 0.133, "Cd": 0.126, "Ge": 0.091, "Se": 0.102, "S": 0.101}, "rms_displacement_along_one_axis_at_0_K_Å": {"Cu": 0.054, "Cd": 0.046, "Ge": 0.041, "Se": 0.043, "S": 0.051}, "rms_displacement_by_axis_at_298_K_Å": {"Cu": {"a": 0.137, "b": 0.126, "c": 0.137}, "Cd": {"a": 0.122, "b": 0.122, "c": 0.135}, "Ge": {"a": 0.093, "b": 0.092, "c": 0.089}, "Se": {"a": 0.108, "b": 0.098, "c": 0.099}, "S": {"a": 0.098, "b": 0.102, "c": 0.101}}}, "ground_state": {"method": "r²SCAN", "program": "dft", "energy_above_hull_meV_per_atom": 16, "magnetic_order": "none"}, "notes_on_the_results": {"notes": ["For the interpolation, each force constant, apart from the dipoles' part, which is summed by Ewald's method, is shared among its pair's periodic images, with weights that fall as the seventh power of their distance, and the shares are then adjusted to meet Born and Huang's conditions of rotational invariance and zero stress. That leaves the modes at the superlattice's own wavevectors as they were calculated.", "The zone's boundary is listed only where a wave doubles the cell. The softest mode there has 62% of its kinetic energy on Cu and 32% on Se. Cu moves furthest.", "The dispersion's lines are in the reciprocal axes of the conventional cell, and run from Γ up to the wave that doubles the primitive cell. A point with * is interpolated, which is least sure for the lowest branches, and can make a real mode imaginary, or an imaginary one real. At ζ = 0 the longitudinal modes have their shift for that direction."]}, "run_times": {"this_property": ["r²SCAN single point (8 atoms, 288 k-points): 32 s on 4 vCPUs (AMD EPYC).", "r²SCAN single point, 62 runs: from 17 s (8 atoms, 288 k-points) to 57 s (16 atoms, 144 k-points) on 16 vCPUs (AMD EPYC), summing to 35 min.", "r²SCAN DFPT permittivity and Born charges with their ground state (8 atoms, 245 k-points, further k-points of its own for the field's response): 65 s on 16 vCPUs (AMD EPYC).", "phonopy, phonon spectrum and thermal properties from given force constants (8 atoms): 3 s on 4 vCPUs (AMD EPYC).", "phonopy, phonon spectrum and thermal properties from given force constants (8 atoms): 12 s on 1 vCPU (Intel Xeon).", "phonopy, phonon density of states from given force constants (8 atoms): 4 s on 1 vCPU (Intel Xeon).", "phonopy, phonon dispersion from given force constants (8 atoms): 1 s on 1 vCPU (Intel Xeon).", "Together these used 9.7 vCPU-hours."]}}